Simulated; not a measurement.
{"formula": "C13H11FeNO", "space_group": "P-1", "property": "electric field gradients and quadrupole couplings", "method": {"name": "r²SCAN+rVV10", "program": "dft", "known_error": "In our tests on 74 crystals, 83 quadrupole couplings of various elements lay typically 10% from the measured ones, and within 25% four times in five, though small ones can be far off."}, "notes": ["The gradients are for atoms at rest. Vzz is the tensor's principal value of largest size. A coupling is the size of eQVzz/h, for the isotope's tabulated quadrupole moment Q (Stone, IAEA, INDC(NDS)-0833, 2021). A site's number counts its element's sites in the structure's order.", "Our tests had no ²H, and no ¹⁴N in a molecule. Where water or a CH₃, NH₃ or NH₄ group turns, a measured coupling is an average, and can be far smaller.", "The remaining notes are on the crystal's structure and ground state.", "In a crystal of molecules, the gap in r²SCAN+rVV10 was typically 35 to 45% narrower than by G₀W₀ in our tests."], "caution": "Some of these results are doubtful; see the notes after them.", "structure": {"cell": {"a": 5.645, "b": 6.819, "c": 13.834, "alpha": 96.8, "beta": 99.26, "gamma": 105.46}, "sites": [["N", "2i", 0.1572, 0.3093, 0.026], ["H", "2i", -0.027, 0.2348, 0.6676], ["H", "2i", 0.0394, 0.8276, 0.7156], ["H", "2i", 0.1197, 0.6214, 0.5689], ["H", "2i", 0.114, 0.8637, 0.5394], ["H", "2i", 0.143, 0.9282, 0.2069], ["H", "2i", 0.1531, 0.4285, 0.8593], ["H", "2i", 0.1718, 1.0046, 0.9091], ["H", "2i", 0.2164, 0.5069, 0.2936], ["H", "2i", 0.2638, 0.7122, 0.4706], ["H", "2i", 0.3253, 0.8395, 0.0453], ["H", "2i", 0.3577, 0.2779, 0.5733], ["Fe", "2i", 0.4182, 0.1949, 0.7692], ["C", "2i", 0.165, 0.3225, 0.6999], ["C", "2i", 0.2285, 0.8943, 0.758], ["C", "2i", 0.2277, 0.7569, 0.5436], ["C", "2i", 0.2581, 0.4206, 0.8008], ["C", "2i", 0.3027, 0.3946, 0.0977], ["C", "2i", 0.2982, 0.9885, 0.8598], ["C", "2i", 0.3377, 0.9722, 0.2013], ["C", "2i", 0.3705, 0.3424, 0.6501], ["C", "2i", 0.4052, 0.5478, 0.2804], ["C", "2i", 0.4354, 0.9287, 0.1156], ["C", "2i", 0.4547, 0.9163, 0.7195], ["C", "2i", 0.4739, 0.4975, 0.1866], ["C", "2i", 0.4713, 0.8538, 0.6164], ["O", "2i", 0.3249, 0.1229, 0.4084]], "relaxed_in": "r²SCAN+rVV10", "starting_structure": "a measured one from the Crystallography Open Database"}, "values": {"sites": {"N": {"Vzz_1e21_V_per_m2": -7.8, "asymmetry": 0.28, "Vzz_axis": "towards a neighbouring C", "isotope": "14N", "quadrupole_coupling_size_MHz": 3.86, "highest_NQR_line_MHz": 3.16}, "H1": {"Vzz_1e21_V_per_m2": 2.89, "asymmetry": 0.06, "isotope": "2H", "quadrupole_coupling_size_MHz": 0.2, "highest_NQR_line_MHz": 0.153}, "H2": {"Vzz_1e21_V_per_m2": 2.89, "asymmetry": 0.07, "isotope": "2H", "quadrupole_coupling_size_MHz": 0.2, "highest_NQR_line_MHz": 0.153}, "H3": {"Vzz_1e21_V_per_m2": 2.8, "asymmetry": 0.04, "isotope": "2H", "quadrupole_coupling_size_MHz": 0.194, "highest_NQR_line_MHz": 0.147}, "H4": {"Vzz_1e21_V_per_m2": 2.77, "asymmetry": 0.04, "isotope": "2H", "quadrupole_coupling_size_MHz": 0.191, "highest_NQR_line_MHz": 0.146}, "H5": {"Vzz_1e21_V_per_m2": 2.97, "asymmetry": 0.03, "isotope": "2H", "quadrupole_coupling_size_MHz": 0.205, "highest_NQR_line_MHz": 0.156}, "H6": {"Vzz_1e21_V_per_m2": 2.86, "asymmetry": 0.07, "isotope": "2H", "quadrupole_coupling_size_MHz": 0.198, "highest_NQR_line_MHz": 0.152}, "H7": {"Vzz_1e21_V_per_m2": 2.87, "asymmetry": 0.06, "isotope": "2H", "quadrupole_coupling_size_MHz": 0.198, "highest_NQR_line_MHz": 0.151}, "H8": {"Vzz_1e21_V_per_m2": 2.97, "asymmetry": 0.07, "isotope": "2H", "quadrupole_coupling_size_MHz": 0.205, "highest_NQR_line_MHz": 0.157}, "H9": {"Vzz_1e21_V_per_m2": 2.89, "asymmetry": 0.03, "isotope": "2H", "quadrupole_coupling_size_MHz": 0.2, "highest_NQR_line_MHz": 0.151}, "H10": {"Vzz_1e21_V_per_m2": 2.91, "asymmetry": 0.03, "isotope": "2H", "quadrupole_coupling_size_MHz": 0.201, "highest_NQR_line_MHz": 0.152}, "H11": {"Vzz_1e21_V_per_m2": 2.74, "asymmetry": 0.06, "isotope": "2H", "quadrupole_coupling_size_MHz": 0.189, "highest_NQR_line_MHz": 0.145}, "Fe": {"Vzz_1e21_V_per_m2": 10.4, "asymmetry": 0.25}, "C1": {"Vzz_1e21_V_per_m2": 2.1, "asymmetry": 0.4}, "C2": {"Vzz_1e21_V_per_m2": 2.11, "asymmetry": 0.4}, "C3": {"Vzz_1e21_V_per_m2": 0.59, "asymmetry": 0.58}, "C4": {"Vzz_1e21_V_per_m2": 1.86, "asymmetry": 0.85}, "C5": {"Vzz_1e21_V_per_m2": -3.54, "asymmetry": 0.01}, "C6": {"Vzz_1e21_V_per_m2": 2.54, "asymmetry": 0.39}, "C7": {"Vzz_1e21_V_per_m2": 2.16, "asymmetry": 0.4}, "C8": {"Vzz_1e21_V_per_m2": 2.35, "asymmetry": 0.42}, "C9": {"Vzz_1e21_V_per_m2": 1.59, "asymmetry": 0.78}, "C10": {"Vzz_1e21_V_per_m2": 2.59, "asymmetry": 0.31}, "C11": {"Vzz_1e21_V_per_m2": 1.55, "asymmetry": 0.17}, "C12": {"Vzz_1e21_V_per_m2": 1.19, "asymmetry": 0.71}, "C13": {"Vzz_1e21_V_per_m2": 5.0, "asymmetry": 0.17}, "O": {"Vzz_1e21_V_per_m2": -17.6, "asymmetry": 0.18, "isotope": "17O", "quadrupole_coupling_size_MHz": 10.9, "highest_NQR_line_MHz": 3.24}}}, "ground_state": {"method": "r²SCAN+rVV10", "program": "dft", "energy_above_hull_meV_per_atom": 240, "magnetic_order": "none"}, "notes_on_the_results": {"notes": ["By Löwdin's projections, N's p orbital along the axis of Vzz holds 1.49 electrons, and the two across it 1.12 each on average. These counts move charge from anions to cations, so they compare only between sites with like neighbours, and to about 0.03 electron. In our tests such counts followed large changes of a gradient, but not always those of about 10%.", "Where the asymmetry is near 1, Vzz's sign and axis say little."]}, "run_times": {"this_property": ["r²SCAN+rVV10 single point with electric field gradients (54 atoms, 96 k-points): 36 s on 16 vCPUs (Intel Xeon).", "r²SCAN+rVV10 single point (54 atoms, 96 k-points): 53 s on 16 vCPUs (Intel Xeon).", "Together these used 24 vCPU-minutes."]}}